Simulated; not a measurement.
{"formula": "C4H5ON2I", "space_group": "P-1", "property": "orbital make-up of the electronic states", "method": {"name": "r²SCAN+rVV10, with Löwdin's projections of the states", "program": "our DFT code", "known_error": "In our tests on 61 crystals, our DFT code and VASP agreed within 0.05 eV on a centre and 1 point on a share nine times in ten, but another choice of orbitals often changes a share by 10 to 60% of itself, and typically moves a centre by 0.1 eV, or by 0.3 for an early metal's d and 0.7 for a metal's p."}, "notes": ["Our DFT code projects the states on free atoms' orbitals, made orthogonal by Löwdin's method, and our own script averages over energy, so counts and shares are approximate.", "A shell's centre is the mean energy of the middle 80% of its filled states, over all its element's atoms, and its marks are the means around their 10% and 90% points. Its count includes its share of the bonds, so a formally empty shell has one too.", "What a shell has below the lowest energy that is counted, as in the 2s bands of N, O and F, is left out, so its count can be short.", "Energies are from the valence-band top, and states are counted down to −12 eV. A shell may have gaps between its marks, so its centre is a mean and needn't be a level. Weight in a distant band can pull a mark far out, and the centre too.", "The shares of the highest filled and the lowest empty state are means over any states that are degenerate with them. Those within 0.3 eV can differ, since a flatter band nearby can outweigh that state.", "The rest of the states lies in shells that aren't named, such as most elements' outer s, or in no orbital, as between the atoms.", "These states are calculated without spin–orbit coupling, which would split I 5p.", "The remaining notes are on the crystal's structure and ground state.", "In a crystal of molecules, the gap in r²SCAN+rVV10 was typically 35 to 45% narrower than by G₀W₀ in our tests."], "structure": {"cell": {"a": 6.323, "b": 7.299, "c": 7.372, "alpha": 97.22, "beta": 98.32, "gamma": 113.52}, "sites": [["C", "2i", 0.0456, 0.1006, 0.2596], ["C", "2i", 0.1228, 0.0947, 0.7798], ["C", "2i", 0.2516, 0.094, 0.36], ["C", "2i", 0.3738, 0.1888, 0.8754], ["H", "2i", 0.3941, 0.1509, 1.0137], ["H", "2i", 0.4022, 0.7769, 0.5081], ["H", "2i", 0.4473, 0.354, 0.8902], ["H", "2i", 0.477, 0.1333, 0.7957], ["H", "2i", 0.5022, 0.3799, 0.3818], ["O", "2i", 0.0303, 0.2149, 0.7108], ["N", "2i", 0.2106, 0.9048, 0.3765], ["N", "2i", 0.4608, 0.2551, 0.4394], ["I", "2i", 0.0067, 0.3571, 0.2083]], "relaxed_in": "r²SCAN+rVV10", "starting_structure": "a measured one from the Crystallography Open Database"}, "values": {"filled_shells": {"C 2p": {"electrons_per_atom": 2.6, "centre_eV": -5.3, "lower_mark_eV": -9.2, "upper_mark_eV": -1.5}, "H 1s": {"electrons_per_atom": 0.6, "centre_eV": -6.09, "lower_mark_eV": -9.3, "upper_mark_eV": -4.0}, "O 2p": {"electrons_per_atom": 4.0, "centre_eV": -5.65, "lower_mark_eV": -9.7, "upper_mark_eV": -2.3}, "N 2p": {"electrons_per_atom": 3.8, "centre_eV": -4.61, "lower_mark_eV": -9.6, "upper_mark_eV": -0.5}, "I 5p": {"electrons_per_atom": 4.9, "centre_eV": -2.09, "lower_mark_eV": -5.1, "upper_mark_eV": -0.5}}, "shares_within_0.3_eV_of_the_valence_band_top_percent": {"N 2p": 34, "I 5p": 28, "C 2p": 24, "O 2p": 11, "H 1s": 1, "the rest": 2}, "shares_within_0.3_eV_of_the_conduction_band_bottom_percent": {"I 5p": 35, "C 2p": 29, "N 2p": 4, "O 2p": 3, "H 1s": 2, "the rest": 28}, "shares_of_the_highest_filled_state_percent": {"I 5p": 31, "N 2p": 31, "C 2p": 22, "O 2p": 13, "H 1s": 1, "the rest": 2}, "shares_of_the_lowest_empty_state_percent": {"I 5p": 37, "C 2p": 27, "N 2p": 3, "H 1s": 1, "O 2p": 1, "the rest": 29}}, "ground_state": {"method": "r²SCAN+rVV10", "program": "our DFT code", "energy_above_hull_meV_per_atom": 380, "magnetic_order": "none"}, "notes_on_the_results": {"notes": ["The remaining notes are on the crystal's structure and ground state.", "Its volume ends 6% smaller than in the measured structure from which it began. The calculation leaves out thermal and zero-point expansion."]}, "run_times": {"this_property": ["Our DFT code, r²SCAN+rVV10 single point with density of states (26 atoms, 80 k-points, 720-point k-mesh for the density of states): 67 s on 16 vCPUs (AMD EPYC)."]}}